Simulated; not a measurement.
{"formula": "NbV3O10", "space_group": "P-4m2", "property": "Bader charges", "method": {"name": "r²SCAN+rVV10, with Bader's analysis of the density", "program": "our DFT code", "known_error": "In our tests on over 100 crystals, our DFT code's and VASP's mean charges of an element differed by 0.01 e in the median, and by about 0.3 e at most, in perchlorates, where our DFT code's match a calculation with all the electrons."}, "notes": ["Sites are numbered by element in the order of the structure's list, and are given only where an element's atoms differ by 0.05 e or more.", "A Bader charge is not an oxidation state: in a salt it's usually smaller, and in an alloy it also counts how the atoms share the space.", "Our own script averages the atoms' charges, and gives any maximum of the density on a bond between two like atoms of a non-metal or metalloid to those atoms.", "The remaining notes are on the crystal's structure and ground state.", "The gap in r²SCAN+rVV10 is typically 20 to 30% too narrow, by our tests."], "structure": {"cell": {"a": 6.606, "c": 4.111}, "sites": [["Nb", "1a", 0, 0, 0], ["V", "1b", 0.5, 0.5, 0], ["V", "2g", 0, 0.5, 0.1527], ["O", "2g", 0, 0.5, 0.7663], ["O", "4j", 0.2278, 0, 0.7417], ["O", "4k", 0.2836, 0.5, 0.2299]], "relaxed_in": "r²SCAN+rVV10", "starting_structure": "a calculated one from the Materials Project"}, "values": {"mean_charges_e": {"Nb": 2.77, "V": 2.34, "O": -0.98}, "charges_of_unlike_sites_e": {"O1": -0.78, "O2": -1.07, "O3": -0.99}, "mean_basin_volumes_Å3": {"Nb": 11.1, "V": 6.9, "O": 14.8}}, "ground_state": {"method": "r²SCAN+rVV10", "program": "our DFT code", "energy_above_hull_meV_per_atom": 94, "magnetic_order": "none"}, "run_times": {"this_property": ["Our DFT code, r²SCAN+rVV10 single point with Bader charges (14 atoms, 192 k-points): 23 s on 4 vCPUs (AMD EPYC)."]}}